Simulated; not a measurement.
{"material": "amorphous SiO₂/largely crystalline HfO₂ with an oxide layer of Ag, at 10.9×10¹⁴ cations/cm²", "family": "thinner and thicker dipole layers between amorphous silica and largely crystalline hafnia", "design": {"dopant": "Ag", "codopant": null, "share": 50, "cations": 12}, "added_cations_1e14_per_cm2": {"Ag": 10.88}, "method": "Learned potentials made this structure. NEP89 quenched the two films, and PET-MAD relaxed them, and then, with every mass set to 25 u, melted the middle of the stack at 5000 K, held it at 3200 K for 4.5 ps, cooled it to 1400 K in 9 ps and then to 100 K, and relaxed it. r²SCAN at 500 eV (PAW, Γ point, dipole correction) then relaxed it for up to 12 steps, towards 0.12 eV/Å. Atoms tagged 0 stayed where the potentials put them, and those tagged 2 moved as one body. The undoped stacks' and crystalline oxides' values were calculated beforehand in the DFT code, with the same PAW files. A threshold shift is the vacuum step of a blank, which is the same stack with a layer of HfO₂, less this stack's. The blank's layer has as many cations as this one. What HSE06 adds to the blank is taken from a blank with eight. No cell was tested for whether bonds still join the silica to the hafnia.", "check_against_measurements": "At this dose the method failed its check. With La, Al and Y, mean shifts from the blank were 0.37 V off, where predicting no shift gives 0.29, though the three came out in the measured order. From the stack with no layer, which wasn't the check's zero, they were 0.20 V off. The measured values were interpolated or scaled from other doses, and the other elements and quantities are unchecked at this one. No measured shift was compared for Ag.", "limits": "There is no silicon channel, gate metal or fixed charge, and the layer was put at the interface by hand. The potentials have no explicit long-range electrostatics. PET-MAD's energies favour large dipoles more than r²SCAN's do, so it probably exaggerates differences between layers. The slab's free faces can set its gap. The melt's height is fixed by an assumed volume for each oxide, which the added thickness mostly repeats.", "note": "This is one small glass. Its step scatters from glass to glass by 0.6 to 1.2 V, depending on the layer, so only the mean of many is a prediction. A state's shares are as the DFT code divides it among the atoms, and another division would give other shares.", "zero_of_the_shifts": "The blank only adds HfO₂ to HfO₂, which should shift nothing, yet its vacuum step lies 0.41 ± 0.05 V from that of the stack with no layer, for an unknown cause. So the zero of these shifts is unsure by about that much, and those from the blank were mostly more negative than the measured ones.", "threshold_shift_of_all_cells_V": {"mean": -1.134, "standard_error": 0.082, "cells": 111, "mean_from_the_stack_with_no_layer": -0.73}, "r2SCAN": {"vacuum_step_hafnia_less_silica_eV": -0.832, "slab_gap_eV": 1.246, "highest_filled_state_shares": {"Si": 0.01, "O": 0.41, "Hf": 0.01, "Ag": 0.57}, "lowest_empty_state_shares": {"Si": 0.02, "O": 0.32, "Hf": 0.04, "Ag": 0.62}, "threshold_shift_V": -1.011, "largest_force_left_eV_per_angstrom": 0.102, "dopants": {"Ag": {"effective_coordination_number": 2.42, "oxygen_bond_angstrom": 2.219, "share_of_its_oxygens_on_Si": 0.67, "share_of_its_oxygens_on_Hf": 0.44}}, "Si_O_Si_bridges": 43, "oxygens_on_one_Si": 10, "O_O_bonds": 0}, "structure_from_the_learned_potentials": {"cell_angstrom": [10.5, 10.5, 30.0], "elements": "Si O O O O Si O Si O O O O O O O O Si O O O O Si Si O Si Si Si Si O O O O O O O O O Si O O O Si Si O O O Si O Si Si Si Si O O Si O O O O O O O Si Si O O Si Si O Si O O Hf O O O Hf O O Hf O Hf Hf Hf O O O Hf Hf Hf O O O O O O O O O O O Hf O Hf Hf O O O Hf Hf O Hf O Hf O O O O O Hf Hf O O O O O Hf O O O O Hf Hf O Hf O O O O O O O Hf Hf Ag Ag O O Ag O Ag O Ag Ag Ag Ag Ag O Ag Ag O Ag", "tags": "111110011001101000000000011101110111111111001001100110110110101100000001212111111121211212121212122122221121111111212222212221112212211122221222111111111111111111", "positions_angstrom": [[1.267, 9.602, 11.582], [5.658, 3.475, 11.038], [5.478, 8.263, 14.834], [1.106, 8.015, 11.356], [4.131, 0.06, 10.614], [8.188, 0.898, 7.037], [1.486, 5.811, 5.388], [3.85, 0.336, 12.17], [10.459, 5.653, 12.147], [5.612, 6.841, 7.384], [10.018, 4.666, 8.647], [8.065, 3.242, 10.058], [2.406, 3.182, 17.0], [2.063, 1.444, 8.008], [8.854, 9.043, 10.474], [3.98, 1.221, 6.059], [5.26, 0.381, 6.63], [0.76, 6.857, 7.703], [5.217, 0.581, 8.23], [10.128, 4.132, 6.141], [8.543, 2.496, 7.363], [6.962, 6.324, 8.183], [1.515, 7.2, 6.297], [6.756, 0.891, 6.225], [4.861, 9.972, 9.339], [1.243, 6.417, 11.475], [9.191, 2.231, 10.656], [4.802, 9.756, 14.805], [9.312, 0.175, 6.062], [1.585, 3.748, 12.879], [7.529, 5.039, 12.036], [2.478, 6.186, 12.504], [3.102, 7.544, 6.511], [10.423, 10.118, 12.308], [4.216, 4.417, 13.056], [2.452, 10.113, 12.536], [6.271, 9.397, 9.942], [3.057, 4.59, 16.411], [1.535, 10.325, 10.167], [10.291, 1.644, 9.57], [6.607, 5.472, 9.533], [5.01, 3.124, 12.478], [1.259, 4.335, 6.101], [4.125, 8.691, 8.646], [1.517, 5.78, 10.002], [7.865, 5.227, 7.317], [2.407, 1.551, 6.378], [9.845, 4.158, 14.345], [10.498, 4.147, 12.852], [0.943, 5.465, 8.524], [9.067, 4.085, 7.396], [7.733, 9.15, 9.309], [5.704, 0.321, 15.64], [0.387, 9.993, 7.927], [8.9, 9.953, 11.811], [4.656, 4.421, 16.222], [1.448, 0.438, 5.682], [8.403, 0.954, 11.36], [6.058, 2.739, 13.634], [7.754, 7.709, 8.616], [9.89, 3.009, 11.88], [8.077, 10.421, 8.382], [7.0, 4.364, 10.685], [2.693, 4.819, 13.358], [0.643, 8.482, 5.744], [5.111, 9.277, 6.305], [0.287, 9.986, 6.304], [4.492, 8.036, 7.189], [2.027, 2.975, 5.644], [0.948, 0.635, 8.928], [1.867, 4.512, 7.604], [2.446, 4.997, 14.931], [8.502, 9.742, 23.074], [6.396, 1.063, 18.871], [4.621, 9.735, 24.56], [6.066, 9.728, 20.575], [10.231, 1.0, 20.439], [3.268, 9.757, 15.379], [8.898, 4.466, 18.795], [2.325, 6.221, 19.216], [6.408, 4.481, 18.968], [4.946, 7.995, 20.482], [0.667, 0.981, 24.171], [2.32, 9.77, 19.35], [7.387, 0.993, 22.79], [8.779, 6.14, 20.939], [8.83, 7.846, 19.012], [5.919, 0.988, 24.184], [7.532, 6.201, 19.366], [3.259, 6.226, 23.08], [3.55, 9.748, 20.963], [1.812, 9.728, 24.598], [6.075, 2.72, 20.778], [4.621, 6.23, 24.561], [3.546, 6.258, 20.917], [1.814, 6.226, 24.598], [6.078, 6.252, 20.767], [7.066, 6.242, 24.612], [1.816, 2.727, 24.597], [0.803, 6.293, 20.648], [4.671, 4.486, 22.596], [0.669, 7.979, 24.175], [4.667, 0.983, 22.599], [0.668, 4.479, 24.174], [2.299, 2.764, 19.167], [1.126, 0.938, 18.854], [4.624, 2.738, 24.553], [3.601, 0.94, 18.946], [7.516, 2.745, 19.362], [10.206, 8.004, 20.461], [1.103, 4.505, 18.938], [4.955, 0.983, 20.442], [3.598, 4.483, 19.06], [10.224, 4.49, 20.434], [9.914, 0.993, 22.587], [3.534, 2.704, 20.893], [9.919, 7.987, 22.591], [4.672, 7.978, 22.602], [9.872, 9.742, 24.545], [5.918, 4.488, 24.186], [8.504, 6.242, 23.08], [1.094, 8.098, 18.782], [7.389, 7.99, 22.794], [7.067, 2.74, 24.606], [7.064, 9.74, 24.603], [8.796, 9.759, 20.827], [4.947, 4.477, 20.5], [8.19, 9.788, 17.103], [2.14, 0.978, 22.783], [9.873, 6.237, 24.553], [8.784, 2.816, 20.934], [8.502, 2.743, 23.075], [3.257, 9.729, 23.081], [0.846, 9.737, 20.748], [7.602, 9.797, 19.11], [8.866, 1.132, 18.97], [9.916, 4.49, 22.59], [2.145, 7.977, 22.79], [7.389, 4.495, 22.795], [2.141, 4.478, 22.784], [0.82, 2.727, 20.653], [9.875, 2.738, 24.547], [5.92, 7.986, 24.188], [3.257, 2.73, 23.076], [5.276, 6.08, 14.933], [5.733, 8.026, 16.912], [3.9, 1.938, 12.344], [2.59, 5.978, 17.175], [7.87, 3.58, 14.118], [4.898, 10.169, 13.198], [2.729, 1.18, 16.177], [6.37, 7.899, 18.874], [7.709, 7.078, 12.497], [9.664, 4.048, 16.651], [7.116, 0.818, 13.606], [7.957, 1.429, 16.295], [10.237, 9.059, 17.311], [8.006, 9.216, 12.938], [8.082, 9.183, 15.098], [5.277, 2.379, 16.065], [3.583, 8.057, 18.992], [2.801, 7.852, 16.169]]}, "structure_after_r2SCAN": {"cell_angstrom": [10.5, 10.5, 30.0], "elements": "Si O O O O Si O Si O O O O O O O O Si O O O O Si Si O Si Si Si Si O O O O O O O O O Si O O O Si Si O O O Si O Si Si Si Si O O Si O O O O O O O Si Si O O Si Si O Si O O Hf O O O Hf O O Hf O Hf Hf Hf O O O Hf Hf Hf O O O O O O O O O O O Hf O Hf Hf O O O Hf Hf O Hf O Hf O O O O O Hf Hf O O O O O Hf O O O O Hf Hf O Hf O O O O O O O Hf Hf Ag Ag O O Ag O Ag O Ag Ag Ag Ag Ag O Ag Ag O Ag", "tags": "111110011001101000000000011101110111111111001001100110110110101100000001212111111121211212121212122122221121111111212222212221112212211122221222111111111111111111", "positions_angstrom": [[1.344, 9.629, 11.566], [5.725, 3.398, 10.919], [5.5, 8.37, 14.864], [1.106, 8.063, 11.287], [4.16, 0.085, 10.606], [8.188, 0.898, 7.037], [1.486, 5.811, 5.388], [3.927, 0.358, 12.17], [10.505, 5.711, 12.114], [5.612, 6.841, 7.384], [10.018, 4.666, 8.647], [8.158, 3.28, 10.092], [3.276, 3.537, 16.901], [2.063, 1.444, 8.008], [8.872, 9.085, 10.465], [3.98, 1.221, 6.059], [5.26, 0.381, 6.63], [0.76, 6.857, 7.703], [5.217, 0.581, 8.23], [10.128, 4.132, 6.141], [8.543, 2.496, 7.363], [6.962, 6.324, 8.183], [1.515, 7.2, 6.297], [6.756, 0.891, 6.225], [4.861, 9.972, 9.339], [1.28, 6.478, 11.432], [9.272, 2.269, 10.698], [5.056, 9.93, 14.762], [9.312, 0.175, 6.062], [1.661, 3.914, 13.05], [7.516, 5.088, 11.993], [2.52, 6.313, 12.455], [3.102, 7.544, 6.511], [10.507, 10.167, 12.286], [4.271, 4.5, 12.752], [2.56, 10.058, 12.527], [6.275, 9.391, 9.936], [3.844, 4.926, 16.213], [1.594, 10.36, 10.156], [10.309, 1.649, 9.576], [6.613, 5.464, 9.515], [5.023, 3.131, 12.356], [1.259, 4.335, 6.101], [4.125, 8.691, 8.646], [1.545, 5.785, 9.986], [7.865, 5.227, 7.317], [2.407, 1.551, 6.378], [9.853, 4.293, 14.304], [10.581, 4.235, 12.856], [0.943, 5.465, 8.524], [9.067, 4.085, 7.396], [7.738, 9.154, 9.31], [6.092, 0.382, 15.572], [0.387, 9.993, 7.927], [8.974, 9.976, 11.814], [5.394, 4.67, 15.849], [1.448, 0.438, 5.682], [8.48, 1.002, 11.424], [6.066, 2.777, 13.511], [7.754, 7.709, 8.616], [10.042, 3.056, 11.884], [8.077, 10.421, 8.382], [7.023, 4.358, 10.651], [2.859, 4.972, 13.305], [0.643, 8.482, 5.744], [5.111, 9.277, 6.305], [0.287, 9.986, 6.304], [4.492, 8.036, 7.189], [2.027, 2.975, 5.644], [0.948, 0.635, 8.928], [1.867, 4.512, 7.604], [2.933, 5.248, 14.875], [9.66, 10.178, 22.861], [7.473, 1.53, 18.599], [5.779, 10.171, 24.347], [7.194, 10.162, 20.308], [11.335, 1.414, 20.233], [3.522, 10.124, 15.312], [9.988, 4.89, 18.57], [3.42, 6.645, 19.032], [7.507, 4.918, 18.752], [6.058, 8.426, 20.249], [1.825, 1.416, 23.958], [3.419, 10.191, 19.142], [8.545, 1.429, 22.577], [9.903, 6.577, 20.703], [9.924, 8.316, 18.794], [7.077, 1.424, 23.971], [8.628, 6.65, 19.138], [4.417, 6.662, 22.866], [4.691, 10.179, 20.735], [2.97, 10.164, 24.385], [7.2, 3.146, 20.566], [5.779, 6.666, 24.348], [4.691, 6.684, 20.697], [2.972, 6.661, 24.385], [7.21, 6.702, 20.548], [8.224, 6.678, 24.399], [2.974, 3.163, 24.384], [1.926, 6.743, 20.473], [5.829, 4.921, 22.383], [1.827, 8.414, 23.962], [5.825, 1.419, 22.386], [1.826, 4.914, 23.961], [3.382, 3.186, 19.018], [2.206, 1.352, 18.657], [5.782, 3.173, 24.34], [4.688, 1.381, 18.741], [8.625, 3.179, 19.16], [11.322, 8.442, 20.248], [2.216, 4.941, 18.818], [6.062, 1.422, 20.211], [4.702, 4.894, 18.844], [11.331, 4.927, 20.245], [11.072, 1.428, 22.374], [4.678, 3.138, 20.694], [11.077, 8.423, 22.378], [5.83, 8.414, 22.389], [11.03, 10.178, 24.332], [7.076, 4.924, 23.973], [9.662, 6.677, 22.866], [2.178, 8.53, 18.593], [8.547, 8.426, 22.581], [8.225, 3.175, 24.393], [8.222, 10.175, 24.39], [9.928, 10.178, 20.627], [6.06, 4.913, 20.276], [9.184, 10.202, 16.881], [3.298, 1.414, 22.57], [11.031, 6.672, 24.34], [9.911, 3.257, 20.716], [9.66, 3.178, 22.862], [4.415, 10.165, 22.868], [1.978, 10.163, 20.556], [8.721, 10.211, 18.894], [9.943, 1.526, 18.786], [11.074, 4.926, 22.377], [3.303, 8.413, 22.576], [8.547, 4.931, 22.582], [3.299, 4.914, 22.571], [1.928, 3.14, 20.48], [11.033, 3.174, 24.334], [7.078, 8.421, 23.975], [4.415, 3.166, 22.863], [6.142, 6.241, 14.523], [6.507, 8.252, 16.716], [3.877, 1.968, 12.292], [3.56, 6.338, 16.995], [7.821, 3.78, 14.069], [5.082, 10.297, 13.141], [3.084, 1.555, 16.054], [7.448, 8.304, 18.591], [7.775, 7.107, 12.444], [10.073, 4.487, 16.438], [7.412, 1.032, 13.685], [8.427, 1.758, 16.211], [11.283, 9.434, 16.94], [8.144, 9.197, 12.958], [8.627, 9.465, 15.03], [5.769, 2.51, 16.011], [4.68, 8.479, 18.775], [3.082, 8.125, 15.924]]}, "run_times": ["melt and quench of 2 cells with the learned potential PET-MAD, 64 runs (162 atoms): 2,714 to 6,648 s each on 4 vCPUs (AMD EPYC, Intel Xeon).", "r²SCAN relaxation, 126 runs (162 atoms): 126 to 1,139 s each on 16 vCPUs (AMD EPYC, Intel Xeon).", "HSE06 single point, 3 runs (162 atoms): 479 to 527 s each on 16 vCPUs (AMD EPYC)."]}